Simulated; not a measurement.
{"series": "Wet etching of SiF₃–CH₃, with 1 further water molecule", "what_changes": "the etchant", "about": "These values are gathered from the members' own records, and the series may have further members that aren't given here. A pair of members is compared in the methods that have both. The methods disagree on it if two put it in opposite orders, each by more than any stated margin, and it's otherwise too close to tell if one is within that margin. Signs are counted likewise. A percentage is null where the mean size is within the margin. Agreement between methods doesn't show that they're right.", "quantities": [{"quantity": "the free-energy barrier at 25 °C, in kJ/mol, as the largest rise from the separate reactants, their complex or an intermediate", "methods_and_checks": ["Each cluster is a free molecule, whose name gives the bond that breaks after a dash, or as atoms 1 and 2 of its SMILES, and one step's rate isn't a film's etch rate. The functionals' values are def2-TZVPD single points by PySCF 2.15.1, in SMD water unless another continuum is named, on B3LYP-D4's structures, which a learned potential proposed, and with B3LYP-D4's vibrations. Any CCSD(T) is Psi4 1.11's DLPNO, with MP2's correction to the basis limit and ωB97M-V's solvation. The separate reactants are the cluster alone, and the etchant with its waters, each at 1 mol/L but for water, which is pure. Every method's barrier is along the path whose top is the lowest found by ωB97M-V, though it may start from a minimum beside that path, and every method's highest free energy is on that same path, which needn't be the lowest by the other methods. These calculations missed their check against measurements. ωB97M-V's barriers are 13 kJ/mol (17%) off on average for molecules in water, and order 49 of 53 clearly different pairs rightly, but its differences are about as far off as the measured ones are large. Against films' etch rates it's 27 kJ/mol (30%) off for Si, Ge and their compounds, and 44 (54%) too low for metals' oxides. It orders only 24 of 35 clear pairs of films rightly, and wrongly makes nitride faster than silica in dilute HF, and Ge slower than Si in H₂O₂.", {"for": ["OH⁻", "H₃O⁺ (hydrolysis)", "F⁻", "HF₂⁻"], "about": "The continuum alone hydrates a small ion too weakly, so with few waters the separate reactants lie too high, by tens of kJ/mol where there are none, and the levels above them are too low. The barrier can still be much higher, with so little water to carry a proton or hydrate the group that leaves."}, {"for": ["OH⁻", "H₃O⁺ (hydrolysis)"], "about": "Water's own path also runs in such a bath, so a barrier above water's doesn't mean that this etchant slows the step."}], "members": [{"member": "water", "note": "Associative. Its record lists a doubt.", "ωB97M-V": 163.8, "PBE0-D3(BJ)": 157.9, "r²SCAN-D4": 144.0, "LC-ωPBE-D3(BJ)": 160.8, "CCSD(T)": 178.6, "ωB97M-V in C-PCM": 171.8}, {"member": "OH⁻", "note": "Associative.", "ωB97M-V": 145.4, "PBE0-D3(BJ)": 141.9, "r²SCAN-D4": 131.0, "LC-ωPBE-D3(BJ)": 146.1, "CCSD(T)": 154.4, "ωB97M-V in C-PCM": 148.1}, {"member": "H₃O⁺ (hydrolysis)", "note": "Associative. Its record lists a doubt.", "ωB97M-V": 202.7, "PBE0-D3(BJ)": 201.3, "r²SCAN-D4": 190.5, "LC-ωPBE-D3(BJ)": 202.0, "CCSD(T)": 210.5, "ωB97M-V in C-PCM": 205.8}, {"member": "HF", "note": "Associative.", "ωB97M-V": 145.9, "PBE0-D3(BJ)": 143.1, "r²SCAN-D4": 127.0, "LC-ωPBE-D3(BJ)": 145.8, "CCSD(T)": 157.6, "ωB97M-V in C-PCM": 158.3}, {"member": "F⁻", "note": "Associative.", "ωB97M-V": 129.6, "PBE0-D3(BJ)": 124.9, "r²SCAN-D4": 114.3, "LC-ωPBE-D3(BJ)": 128.3, "CCSD(T)": 138.7, "ωB97M-V in C-PCM": 128.0}, {"member": "HF₂⁻", "note": "Associative. Its record lists a doubt.", "ωB97M-V": 120.5, "PBE0-D3(BJ)": 131.1, "r²SCAN-D4": 107.5, "LC-ωPBE-D3(BJ)": 132.1, "CCSD(T)": 133.3, "ωB97M-V in C-PCM": 129.0}], "agreement": {"margin": 4.0, "all methods": {"on_each_member's_sign": {"agree": 6, "disagree": 0}, "on_each_pair's_order": {"agree": 13, "disagree": 1, "too_close_to_tell": 1}}, "PBE0-D3(BJ) against ωB97M-V": {"on_each_member's_sign": {"agree": 6, "disagree": 0}, "on_each_pair's_order": {"agree": 13, "disagree": 1, "too_close_to_tell": 1}, "mean_difference": -1.28, "mean_absolute_difference_as_percent_of_the_mean_size": 3.2, "mean_absolute_difference_in_changes_between_members_as_percent_of_their_mean_size": 18.1}, "r²SCAN-D4 against ωB97M-V": {"on_each_member's_sign": {"agree": 6, "disagree": 0}, "on_each_pair's_order": {"agree": 14, "disagree": 0, "too_close_to_tell": 1}, "mean_difference": -15.6, "mean_absolute_difference_as_percent_of_the_mean_size": 10.3, "mean_absolute_difference_in_changes_between_members_as_percent_of_their_mean_size": 11.0}, "LC-ωPBE-D3(BJ) against ωB97M-V": {"on_each_member's_sign": {"agree": 6, "disagree": 0}, "on_each_pair's_order": {"agree": 13, "disagree": 0, "too_close_to_tell": 2}, "mean_difference": 1.2, "mean_absolute_difference_as_percent_of_the_mean_size": 1.9, "mean_absolute_difference_in_changes_between_members_as_percent_of_their_mean_size": 15.5}, "CCSD(T) against ωB97M-V": {"on_each_member's_sign": {"agree": 6, "disagree": 0}, "on_each_pair's_order": {"agree": 14, "disagree": 0, "too_close_to_tell": 1}, "mean_difference": 10.9, "mean_absolute_difference_as_percent_of_the_mean_size": 7.2, "mean_absolute_difference_in_changes_between_members_as_percent_of_their_mean_size": 9.5}, "ωB97M-V in C-PCM against ωB97M-V": {"on_each_member's_sign": {"agree": 6, "disagree": 0}, "on_each_pair's_order": {"agree": 13, "disagree": 0, "too_close_to_tell": 2}, "mean_difference": 5.52, "mean_absolute_difference_as_percent_of_the_mean_size": 4.0, "mean_absolute_difference_in_changes_between_members_as_percent_of_their_mean_size": 18.0}}}, {"quantity": "the path's highest free energy above the separate reactants at 25 °C, in kJ/mol", "methods_and_checks": ["Each cluster is a free molecule, whose name gives the bond that breaks after a dash, or as atoms 1 and 2 of its SMILES, and one step's rate isn't a film's etch rate. The functionals' values are def2-TZVPD single points by PySCF 2.15.1, in SMD water unless another continuum is named, on B3LYP-D4's structures, which a learned potential proposed, and with B3LYP-D4's vibrations. Any CCSD(T) is Psi4 1.11's DLPNO, with MP2's correction to the basis limit and ωB97M-V's solvation. The separate reactants are the cluster alone, and the etchant with its waters, each at 1 mol/L but for water, which is pure. Every method's barrier is along the path whose top is the lowest found by ωB97M-V, though it may start from a minimum beside that path, and every method's highest free energy is on that same path, which needn't be the lowest by the other methods. These calculations missed their check against measurements. ωB97M-V's barriers are 13 kJ/mol (17%) off on average for molecules in water, and order 49 of 53 clearly different pairs rightly, but its differences are about as far off as the measured ones are large. Against films' etch rates it's 27 kJ/mol (30%) off for Si, Ge and their compounds, and 44 (54%) too low for metals' oxides. It orders only 24 of 35 clear pairs of films rightly, and wrongly makes nitride faster than silica in dilute HF, and Ge slower than Si in H₂O₂.", {"for": ["OH⁻", "H₃O⁺ (hydrolysis)", "F⁻", "HF₂⁻"], "about": "The continuum alone hydrates a small ion too weakly, so with few waters the separate reactants lie too high, by tens of kJ/mol where there are none, and the levels above them are too low. The barrier can still be much higher, with so little water to carry a proton or hydrate the group that leaves."}, {"for": ["OH⁻", "H₃O⁺ (hydrolysis)"], "about": "Water's own path also runs in such a bath, so a barrier above water's doesn't mean that this etchant slows the step."}], "members": [{"member": "water", "ωB97M-V": 163.8, "PBE0-D3(BJ)": 157.9, "r²SCAN-D4": 144.0, "LC-ωPBE-D3(BJ)": 160.8, "CCSD(T)": 178.6, "ωB97M-V in C-PCM": 171.8}, {"member": "OH⁻", "ωB97M-V": 70.5, "PBE0-D3(BJ)": 73.5, "r²SCAN-D4": 60.2, "LC-ωPBE-D3(BJ)": 72.3, "CCSD(T)": 81.5, "ωB97M-V in C-PCM": 53.0}, {"member": "H₃O⁺ (hydrolysis)", "ωB97M-V": 202.7, "PBE0-D3(BJ)": 201.3, "r²SCAN-D4": 190.5, "LC-ωPBE-D3(BJ)": 202.0, "CCSD(T)": 210.5, "ωB97M-V in C-PCM": 205.8}, {"member": "HF", "ωB97M-V": 145.9, "PBE0-D3(BJ)": 143.1, "r²SCAN-D4": 127.0, "LC-ωPBE-D3(BJ)": 145.8, "CCSD(T)": 157.6, "ωB97M-V in C-PCM": 158.3}, {"member": "F⁻", "ωB97M-V": 83.8, "PBE0-D3(BJ)": 86.2, "r²SCAN-D4": 68.8, "LC-ωPBE-D3(BJ)": 89.2, "CCSD(T)": 91.9, "ωB97M-V in C-PCM": 81.2}, {"member": "HF₂⁻", "ωB97M-V": 120.5, "PBE0-D3(BJ)": 131.1, "r²SCAN-D4": 107.5, "LC-ωPBE-D3(BJ)": 132.1, "CCSD(T)": 133.3, "ωB97M-V in C-PCM": 129.0}], "agreement": {"margin": 4.0, "all methods": {"on_each_member's_sign": {"agree": 6, "disagree": 0}, "on_each_pair's_order": {"agree": 15, "disagree": 0}}, "PBE0-D3(BJ) against ωB97M-V": {"on_each_member's_sign": {"agree": 6, "disagree": 0}, "on_each_pair's_order": {"agree": 15, "disagree": 0}, "mean_difference": 0.983, "mean_absolute_difference_as_percent_of_the_mean_size": 3.3, "mean_absolute_difference_in_changes_between_members_as_percent_of_their_mean_size": 11.2}, "r²SCAN-D4 against ωB97M-V": {"on_each_member's_sign": {"agree": 6, "disagree": 0}, "on_each_pair's_order": {"agree": 15, "disagree": 0}, "mean_difference": -14.9, "mean_absolute_difference_as_percent_of_the_mean_size": 11.3, "mean_absolute_difference_in_changes_between_members_as_percent_of_their_mean_size": 7.5}, "LC-ωPBE-D3(BJ) against ωB97M-V": {"on_each_member's_sign": {"agree": 6, "disagree": 0}, "on_each_pair's_order": {"agree": 15, "disagree": 0}, "mean_difference": 2.5, "mean_absolute_difference_as_percent_of_the_mean_size": 2.9, "mean_absolute_difference_in_changes_between_members_as_percent_of_their_mean_size": 10.1}, "CCSD(T) against ωB97M-V": {"on_each_member's_sign": {"agree": 6, "disagree": 0}, "on_each_pair's_order": {"agree": 15, "disagree": 0}, "mean_difference": 11.0, "mean_absolute_difference_as_percent_of_the_mean_size": 8.4, "mean_absolute_difference_in_changes_between_members_as_percent_of_their_mean_size": 5.4}, "ωB97M-V in C-PCM against ωB97M-V": {"on_each_member's_sign": {"agree": 6, "disagree": 0}, "on_each_pair's_order": {"agree": 15, "disagree": 0}, "mean_difference": 1.98, "mean_absolute_difference_as_percent_of_the_mean_size": 6.6, "mean_absolute_difference_in_changes_between_members_as_percent_of_their_mean_size": 20.3}}}, {"quantity": "the free energy of the whole reaction with the neutral reagent, between separate molecules with no explicit water at 25 °C, in kJ/mol", "methods_and_checks": ["Each cluster is a free molecule, whose name gives the bond that breaks after a dash, or as atoms 1 and 2 of its SMILES, and one step's rate isn't a film's etch rate. The functionals' values are def2-TZVPD single points by PySCF 2.15.1, in SMD water unless another continuum is named, on B3LYP-D4's structures, which a learned potential proposed, and with B3LYP-D4's vibrations. Any CCSD(T) is Psi4 1.11's DLPNO, with MP2's correction to the basis limit and ωB97M-V's solvation. The separate reactants are the cluster alone, and the etchant with its waters, each at 1 mol/L but for water, which is pure.", "Against eight measured equilibria, ωB97M-V's net reactions are 28 kJ/mol (109%) too favourable for the four in which HF replaces a borate's OH, and 6 (47%) off on average for the rest.", {"for": ["HF"], "about": "Against the NBS tables (Wagman et al., J. Phys. Chem. Ref. Data 11, Suppl. 2, 1982), ωB97M-V in SMD hydrates a lone HF 14 kJ/mol (43%) too weakly, and a water 4 kJ/mol (16%) too strongly, which by itself makes the side with HF too high."}], "members": [{"member": "water", "ωB97M-V": -81.3, "PBE0-D3(BJ)": -76.2, "r²SCAN-D4": -86.6, "LC-ωPBE-D3(BJ)": -76.2, "CCSD(T)": -84.9, "ωB97M-V in C-PCM": -90.8}, {"member": "HF", "ωB97M-V": -93.1, "PBE0-D3(BJ)": -87.0, "r²SCAN-D4": -101.4, "LC-ωPBE-D3(BJ)": -85.7, "CCSD(T)": -99.3, "ωB97M-V in C-PCM": -100.1}], "agreement": {"margin": 4.0, "all methods": {"on_each_member's_sign": {"agree": 2, "disagree": 0}, "on_each_pair's_order": {"agree": 1, "disagree": 0}}, "PBE0-D3(BJ) against ωB97M-V": {"on_each_member's_sign": {"agree": 2, "disagree": 0}, "on_each_pair's_order": {"agree": 1, "disagree": 0}, "mean_difference": 5.6, "mean_absolute_difference_as_percent_of_the_mean_size": 6.4, "mean_absolute_difference_in_changes_between_members_as_percent_of_their_mean_size": 8.5}, "r²SCAN-D4 against ωB97M-V": {"on_each_member's_sign": {"agree": 2, "disagree": 0}, "on_each_pair's_order": {"agree": 1, "disagree": 0}, "mean_difference": -6.8, "mean_absolute_difference_as_percent_of_the_mean_size": 7.8, "mean_absolute_difference_in_changes_between_members_as_percent_of_their_mean_size": 25.4}, "LC-ωPBE-D3(BJ) against ωB97M-V": {"on_each_member's_sign": {"agree": 2, "disagree": 0}, "on_each_pair's_order": {"agree": 1, "disagree": 0}, "mean_difference": 6.25, "mean_absolute_difference_as_percent_of_the_mean_size": 7.2, "mean_absolute_difference_in_changes_between_members_as_percent_of_their_mean_size": 19.5}, "CCSD(T) against ωB97M-V": {"on_each_member's_sign": {"agree": 2, "disagree": 0}, "on_each_pair's_order": {"agree": 1, "disagree": 0}, "mean_difference": -4.9, "mean_absolute_difference_as_percent_of_the_mean_size": 5.6, "mean_absolute_difference_in_changes_between_members_as_percent_of_their_mean_size": 22.0}, "ωB97M-V in C-PCM against ωB97M-V": {"on_each_member's_sign": {"agree": 2, "disagree": 0}, "on_each_pair's_order": {"agree": 1, "disagree": 0}, "mean_difference": -8.25, "mean_absolute_difference_as_percent_of_the_mean_size": 9.5, "mean_absolute_difference_in_changes_between_members_as_percent_of_their_mean_size": 21.2}}}]}